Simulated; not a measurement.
{"material": "Im-3m Cr(110) on P-4m2 AlInP₂(100) [zincblende (110)]", "family": "metals on semiconductors and insulators", "design": {"substrate": "AlInP2", "film": "Cr", "fit": 1}, "method": "One abrupt interface between two stoichiometric slabs in vacuum, at 0 K, with the film strained to the substrate. Indices are on the axes of each space group's standard setting. Each crystal was relaxed beforehand in r²SCAN+rVV10 in VASP. The learned potential PET-MAD ranked its faces and endings, and with D3 chose the arrangement, and but for magnetic metals and some other magnets set the film's thinning and inner displacements and each slab's far face, which DFT holds as they are. r²SCAN+rVV10 in our DFT code (PAW, 480 eV, dipole correction) relaxed up to 6 Å on each side of the interface, and the same atoms of each slab alone, for up to three pairs of endings. The values are those of the pair with the highest work of separation less the cost of its two cuts, which is the potential's less what the bare slabs gain in DFT. Band edges are those of the unstrained bulk crystals in HSE06, plus any spin–orbit shift from r²SCAN in VASP, lined up by the atoms' potentials in each slab's middle, and followed to the interface along any field there.", "check_against_measurements": {"summary": "The barriers were compared with published measurements on 249 pairs, whatever face was measured and with a pair's two barriers related by its measured gap, and were 0.45 eV off for electrons and 0.53 for holes (root mean square), with the largest misses on wide gaps. Their differences between two substrates under one metal beat predicting none, though for electrons only narrowly without the gaps of over 5 eV, but those between two metals on one substrate didn't: they were 0.44 eV off against 0.38, though 70% of those measured at 0.2 eV or more had the right sign. The works were compared with those of 62 pairs, mostly from liquid drops on ceramics or glass and then raised by 28% (the median by which the solid metals' calculated surface energies exceed their liquids' measured surface tensions), and were 0.76 J/m² too high on average, most of all on nitrides, SiC and diamond, and their differences were worse than predicting none (1.04 against 0.54 J/m²). The dipole is unchecked. Where two metals' barriers were calculated to differ by 0.65 eV or more, the measured difference was typically a third of that, so a ranking of metals is the calculation's, and may not hold in real contacts. The 25 electron barriers that were calculated at 0.6 eV or less, with 1.5 eV or more for holes, were 0.5 eV too low on average. About a fifth of the library was added after this comparison: most of its magnets, ordered alloys and semimetals, every crystal of over 24 atoms, and those with Pr, Nd or a noble gas. Eleven electron barriers with those metals, seven of them Cr's, were then 0.77 eV off, or 0.43 without Cr on BN, which was 2.2 eV too low. Three more were stopped unfinished.", "properties": {"electron barrier": {"bar": "missed, with an error in a change of substrate of 0.63 eV, against a bar of 0.40 and 1.31 for predicting no change", "least_change_taken_as_resolved": "0.65 eV"}, "hole barrier": {"bar": "missed, with an error in a change of substrate of 0.80 eV, against a bar of 0.40 and 1.71 for predicting no change", "least_change_taken_as_resolved": "0.8 eV"}}, "failed": {"a barrier's change between two metals on one substrate": "an error of 0.44 eV, against a bar of 0.40 and 0.38 for predicting no change", "work of separation": "an error in a change of 1.04 J/m², against a bar of 0.45 and 0.54 for predicting no change"}}, "known_limit": "Against measurements of liquid metals on crystals with a gap, this method's works of separation did worse than predicting no change. They are those of ideal, clean faces, and can be many times the measured ones, above all on diamond, SiC and nitrides.", "warnings": ["r²SCAN makes chromium's moments several times too large, and its real order is a spin-density wave, so these values needn't be real chromium's.", "Under this face, AlInP₂'s ordered cell has planes with unlike shares of In and Al, where a random alloy's are alike. So its bare levels and the values belong to this ordering and ending, and needn't be the alloy's.", "AlInP₂ is a small ordered cell, which stands for a crystal whose mixed atoms are usually disordered. Its gap and band edges may differ from a random one's by a few tenths of an eV.", "Chromium's calculated lattice constant is 2.3% over the measured one, so the strains aren't real chromium's.", "Nothing tests how far the two crystals would react in time, or whether this interface could be grown. Other faces, endings or oxygen contents can give very different values."], "substrate": {"formula": "AlInP2", "space_group": "P-4m2", "lattice_lengths_A": [4.0, 4.0, 5.688], "face": "(100)", "cells_in_the_ending": 1, "outer_planes_before_relaxing": "AlP, InP at 2.0 Å", "on_the_relaxed_bare_face": "each element's outermost atom lies at a depth of 0.0 Å for P, 0.7 Å for Al and 2.1 Å for In", "hse06_gap_eV": 2.19, "r2scan_rvv10_gap_without_spin_orbit_coupling_eV": 1.84, "spin_orbit_coupling_included": true, "bare_ionisation_energy_eV": 5.96, "bare_electron_affinity_eV": 3.77}, "film": {"formula": "Cr", "space_group": "Im-3m", "lattice_lengths_A": [2.951, 2.951, 2.951], "face": "(110)", "cells_in_the_ending": 1, "outer_planes_before_relaxing": "Cr₂, Cr₂ at 2.1 Å", "space_group_note": "The group is that without the spins. The cell was relaxed in a magnetic order of lower symmetry.", "note": "The lattice lengths are the unstrained crystal's, and the bare levels the strained film's.", "bare_work_function_eV": 5.09}, "fit": "2 cells of Cr(110) on 1 of AlInP₂(100), with [1-10] along [010], in 22.7 Å² and 44 atoms; the film is strained by −3.6% and −4.2% in the plane and +4.3% along its normal", "values": {"electron_barrier_eV": 0.54, "hole_barrier_eV": 1.65, "work_of_separation_J_per_m2": 2.96, "shortest_distance_across_A": 2.38, "interface_dipole_eV": 0.77}, "standard_errors": {}, "definitions": {"electron_barrier_eV": "The substrate's conduction edge less the Fermi level.", "hole_barrier_eV": "The Fermi level less the substrate's valence edge.", "work_of_separation_J_per_m2": "The energy to part the interface into two relaxed slabs, with the film still strained.", "shortest_distance_across_A": "The shortest distance between an atom of the substrate and one of the film.", "interface_dipole_eV": "How far joining raises the film's levels against the substrate's, from where a common vacuum level puts them."}, "search": ["the learned potential PET-MAD, with D3's dispersion, relaxed 32 placings of 2 pairs of endings, and has a work of separation of 3.12 J/m² for this one", "AlInP₂ ends, before relaxing and in one cell of its face, in AlP, InP at 2.0 Å", "Cr ends, before relaxing and in one cell of its face, in Cr₂, Cr₂ at 2.1 Å", "AlInP₂'s indices are on its ordered cell's axes, and its (100) is the (110) face of its parent zincblende", "the potential has no spin, and was given V in place of Cr", "in the search, magnetic Cr kept its bulk's structure throughout"], "other_endings": ["in the same DFT with AlInP₂ ending in InP, AlP at 2.0 Å, which ranks 0.13 J/m² behind: electron barrier 0.46 eV, hole barrier 1.73 eV, dipole +1.04 eV and work of separation 2.83 J/m², with a bare ionisation energy of 5.78 eV for AlInP₂ and Cr–P nearest across (its joined cell's furthest atom, of Cr, moved 0.38 Å)"], "bonding": "shortest distance across 2.38 Å (Cr–P, the film's atom first); contacts within 1.17 times their covalent radii and 0.7 Å of both atoms' shortest: Cr–P 17.6 per nm² at 2.38–2.70 Å, Cr–Al 17.6 per nm² at 2.54–2.86 Å", "magnetism": ["bulk Cr is antiferromagnetic, with 2.7 µB on Cr, which came lowest from 3 collinear starts in VASP's r²SCAN before it was relaxed, by 293 meV for each magnetic atom; longer and non-collinear orders weren't tried, and the real crystal's may differ", "in our DFT code's spheres, which differ from VASP's, its magnetic atoms nearest the interface have 2.3 to 2.4 µB on Cr, against 2.7 µB on Cr at the bare face; inside the slab they have 2.2 µB on Cr", "Cr's cells are counted as magnetic ones, and its slab's moments needn't cancel", "with spins started as in the bulk, the joined cell has −0.2 µB, and its parts 0.0"], "moments_of_the_structures_atoms_bohr_magnetons": [0.0, -0.0, -0.0, 0.0, 0.0, -0.0, -0.0, 0.0, 0.0, -0.0, -0.0, 0.0, 0.0, -0.0, -0.0, 0.01, 0.01, -0.01, -0.01, -0.02, 2.75, -2.76, 2.32, -2.32, 2.19, -2.2, 2.11, -2.14, 2.11, -2.16, 2.31, -2.44, 2.75, -2.76, 2.32, -2.32, 2.19, -2.19, 2.13, -2.1, 2.12, -2.09, 2.36, -2.32], "structure": {"cell_A": [[4.0, 0.0, 0.0], [0.0, 5.688, 0.0], [0.0, 0.0, 44.8]], "symbols": "In P Al P In P Al P In P Al P In P Al P In P Al P Cr Cr Cr Cr Cr Cr Cr Cr Cr Cr Cr Cr Cr Cr Cr Cr Cr Cr Cr Cr Cr Cr Cr Cr", "substrate_atoms": 20, "positions_from_the_learned_potential_A": [[3.99, 5.27, 7.42], [1.99, 3.94, 6.83], [2.0, 2.82, 8.92], [4.0, 1.53, 8.97], [0.0, 5.67, 11.01], [2.0, 4.11, 10.96], [2.0, 2.84, 12.98], [0.0, 1.55, 12.98], [0.0, 0.0, 14.98], [2.0, 4.14, 14.98], [2.0, 2.84, 16.98], [0.0, 1.55, 16.98], [0.0, 0.0, 18.98], [2.0, 4.14, 18.98], [2.0, 2.83, 20.93], [4.0, 1.55, 21.01], [4.0, 0.0, 23.02], [2.0, 4.15, 22.9], [1.99, 2.98, 24.93], [3.99, 1.41, 25.17], [1.99, 2.91, 37.97], [3.99, 4.33, 37.97], [3.99, 2.91, 35.79], [1.99, 4.33, 35.79], [1.99, 2.91, 33.62], [3.99, 4.33, 33.62], [3.99, 2.91, 31.44], [1.99, 4.33, 31.44], [1.99, 2.91, 29.26], [3.99, 4.33, 29.26], [3.99, 2.91, 27.09], [1.99, 4.33, 27.09], [1.99, 0.06, 37.97], [3.99, 1.49, 37.97], [3.99, 0.06, 35.79], [1.99, 1.49, 35.79], [1.99, 0.06, 33.62], [3.99, 1.49, 33.62], [3.99, 0.06, 31.44], [1.99, 1.49, 31.44], [1.99, 0.06, 29.26], [3.99, 1.49, 29.26], [3.99, 0.06, 27.09], [1.99, 1.49, 27.09]], "relaxed_positions_A": [[3.99, 5.27, 7.42], [1.99, 3.94, 6.83], [2.0, 2.82, 8.92], [4.0, 1.53, 8.97], [0.0, 5.67, 11.01], [2.0, 4.11, 10.96], [2.0, 2.84, 12.98], [0.0, 1.55, 12.98], [0.0, 0.0, 14.98], [2.0, 4.14, 14.98], [2.0, 2.84, 16.98], [0.0, 1.55, 16.98], [0.0, 0.0, 18.98], [2.0, 4.14, 18.98], [2.0, 2.83, 20.97], [4.0, 1.54, 21.01], [3.99, 0.02, 23.06], [1.99, 4.15, 22.95], [1.99, 3.09, 25.04], [3.99, 1.41, 25.21], [1.99, 2.9, 37.81], [3.99, 4.32, 37.81], [3.99, 2.9, 35.63], [1.99, 4.32, 35.63], [1.99, 2.9, 33.46], [3.99, 4.32, 33.46], [3.99, 2.9, 31.35], [1.99, 4.32, 31.36], [1.99, 2.89, 29.23], [3.99, 4.32, 29.28], [3.99, 2.96, 27.08], [1.99, 4.32, 27.26], [1.99, 0.05, 37.81], [3.99, 1.48, 37.81], [3.99, 0.05, 35.63], [1.99, 1.48, 35.63], [1.99, 0.05, 33.46], [3.99, 1.48, 33.46], [3.99, 0.06, 31.36], [1.99, 1.48, 31.35], [1.99, 0.06, 29.26], [3.99, 1.48, 29.21], [3.99, 0.03, 27.16], [1.99, 1.43, 27.03]], "largest_force_eV_per_A": 0.049}, "run_times": ["structure search with the learned potential PET-MAD and D3 (44 atoms): 84 s on 16 vCPUs (AMD EPYC).", "r²SCAN+rVV10 potentials and edges of a bulk crystal in our DFT code (4 atoms): 5 s on 16 vCPUs (AMD EPYC).", "HSE06 band edges of a bulk crystal in our DFT code (4 atoms): 7 s on 16 vCPUs (AMD EPYC).", "r²SCAN+rVV10 relaxation of a slab in our DFT code, 5 runs (20 to 44 atoms): 20 to 260 s each on 16 vCPUs (AMD EPYC, Intel Xeon).", "r²SCAN+rVV10 single point of a slab in our DFT code, 5 runs (20 to 44 atoms): 12 to 114 s each on 16 vCPUs (AMD EPYC)."]}